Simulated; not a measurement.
{"material": "amorphous Ga₀.₆Si₀.₄O₁.₇ on 4H-SiC", "family": "amorphous insulators on GaN and silicon carbide", "design": {"channel": "4H-SiC", "host": "Ga", "guest": "Si", "share": 0.4, "nitrogen": 0}, "what": "one periodic stack of amorphous Ga₀.₆Si₀.₄O₁.₇ and 4H-SiC(0001), with two interfaces", "formula": "Ga24C120H24O80Si136", "method": "Quenched from the melt with the learned potential PET-MAD, and partly relaxed in r²SCAN with the channel's inner planes held. The barriers use this stack's line-up, HSE06 edges for the channel, and dielectric-dependent PBE0 edges for the vibrating glass. The channel is two mirrored halves, whose backs are capped with hydrogen and face each other across a gap.", "check_against_measurements": {"summary": "Barriers for holes were compared with 18 photoemission values from three groups, mostly of simple oxides on GaN. A change of insulator within one group's values was 0.63 eV off, against 1.03 eV for predicting no change, but among the metal oxides alone it was hardly better than predicting no change. Barriers for electrons failed the same check (1.6 eV off, no better than no change), and oxynitrides, the interface's own dipole and the other properties are unchecked.", "properties": {"barrier for holes": {"bar": "missed, with an error in a change of 0.63 eV, where 0.5 was allowed and predicting no change gives 1.03", "least_change_taken_as_resolved": "0.65 eV"}}, "failed": {"barrier for electrons": "an error in a change of 1.63 eV, against a bar of 0.50 and 1.60 for predicting no change"}}, "known_limit": "Against 12 measured cases on GaN and SiC, ten of this method's conduction edges were within about 0.8 eV, as often high as low. MgO's was about 3 eV too low, and that of an oxide of Al and Ti 1.5 eV too high. So a change in the barrier for electrons between insulators was no better than predicting none.", "caveats": ["By our own rule, a cell is partly crystallised if its cations' strongest Bragg peak is over half a perfect crystal's. Glassy ones have 0.15 to 0.4 of it, and some lie between.", "The hybrid's gaps of these glasses can miss those of real films by about 2 eV either way. Silica's is 9.9 eV against a measured 8.9 (Afanas'ev and Stesmans, 2000), and MgO's barriers on GaN are 2.3 eV for holes and 0.1 for electrons, against a measured 1.2 and 2.8 (Supardan and colleagues, 2019)."], "quench_ps": 13.8, "partly_crystallised": false, "strongest_bragg_peak_of_the_cations": 0.278, "barriers_ev": {"electrons": 0.346, "holes": 2.903}, "r2scan_gap_at_one_k_point_ev": 1.778, "largest_force_left_ev_angstrom": 0.096, "structure_from_learned_potential": {"lattice_angstrom": [[9.228, 5.328, 0.0], [-9.228, 5.328, 0.0], [0.0, 0.0, 45.292]], "sites_fractional": [["Si", 0.994, 0.5068, 0.6071], ["Si", 0.17, 0.8382, 0.6038], ["Si", 0.9984, 0.9998, 0.6038], ["Si", 0.1697, 0.3263, 0.6078], ["Si", 0.325, 0.6643, 0.6069], ["Si", 0.3384, 0.1658, 0.6036], ["Si", 0.5042, 0.5005, 0.6048], ["Si", 0.6649, 0.8306, 0.6048], ["Si", 0.4995, 0.9997, 0.6037], ["Si", 0.6651, 0.3296, 0.6037], ["Si", 0.8346, 0.6715, 0.6026], ["Si", 0.8303, 0.1631, 0.605], ["C", 0.1615, 0.6657, 0.5913], ["C", 0.3357, 0.0007, 0.5893], ["C", 0.1679, 0.1643, 0.591], ["C", 0.3325, 0.4978, 0.5935], ["C", 0.4968, 0.8297, 0.592], ["C", 0.5014, 0.3341, 0.5904], ["C", 0.6662, 0.6673, 0.5902], ["C", 0.8314, 0.9985, 0.5907], ["C", 0.6677, 0.1657, 0.5901], ["C", 0.8299, 0.4998, 0.5909], ["C", 0.0017, 0.8364, 0.5901], ["C", 0.0016, 0.336, 0.5951], ["Si", 0.1654, 0.6661, 0.5497], ["Si", 0.3336, 1.0, 0.5487], ["Si", 0.1668, 0.1664, 0.5494], ["Si", 0.3326, 0.4992, 0.5505], ["Si", 0.4989, 0.8321, 0.5499], ["Si", 0.5002, 0.3335, 0.549], ["Si", 0.6662, 0.6666, 0.5489], ["Si", 0.8325, 0.9996, 0.5492], ["Si", 0.6667, 0.1662, 0.549], ["Si", 0.833, 0.4997, 0.5492], ["Si", 0.0005, 0.8343, 0.5489], ["Si", 0.001, 0.3347, 0.5508], ["C", 0.1667, 0.5, 0.5357], ["C", 0.3333, 0.8333, 0.5357], ["C", 0.1667, 1.0, 0.5357], ["C", 0.3333, 0.3333, 0.5357], ["C", 0.5, 0.6667, 0.5357], ["C", 0.5, 0.1667, 0.5357], ["C", 0.6667, 0.5, 0.5357], ["C", 0.8333, 0.8333, 0.5357], ["C", 0.6667, 1.0, 0.5357], ["C", 0.8333, 0.3333, 0.5357], ["C", 0.0, 0.6667, 0.5357], ["C", 0.0, 0.1667, 0.5357], ["Si", 0.1667, 0.5, 0.4939], ["Si", 0.3333, 0.8333, 0.4939], ["Si", 0.1667, 1.0, 0.4939], ["Si", 0.3333, 0.3333, 0.4939], ["Si", 0.5, 0.6667, 0.4939], ["Si", 0.5, 0.1667, 0.4939], ["Si", 0.6667, 0.5, 0.4939], ["Si", 0.8333, 0.8333, 0.4939], ["Si", 0.6667, 1.0, 0.4939], ["Si", 0.8333, 0.3333, 0.4939], ["Si", 0.0, 0.6667, 0.4939], ["Si", 0.0, 0.1667, 0.4939], ["C", 0.1667, 0.6667, 0.4799], ["C", 0.3333, 0.0, 0.4799], ["C", 0.1667, 0.1667, 0.4799], ["C", 0.3333, 0.5, 0.4799], ["C", 0.5, 0.8333, 0.4799], ["C", 0.5, 0.3333, 0.4799], ["C", 0.6667, 0.6667, 0.4799], ["C", 0.8333, 0.0, 0.4799], ["C", 0.6667, 0.1667, 0.4799], ["C", 0.8333, 0.5, 0.4799], ["C", 0.0, 0.8333, 0.4799], ["C", 0.0, 0.3333, 0.4799], ["Si", 0.1667, 0.6667, 0.4383], ["Si", 0.3333, 0.0, 0.4383], ["Si", 0.1667, 0.1667, 0.4383], ["Si", 0.3333, 0.5, 0.4383], ["Si", 0.5, 0.8333, 0.4383], ["Si", 0.5, 0.3333, 0.4383], ["Si", 0.6667, 0.6667, 0.4383], ["Si", 0.8333, 0.0, 0.4383], ["Si", 0.6667, 0.1667, 0.4383], ["Si", 0.8333, 0.5, 0.4383], ["Si", 0.0, 0.8333, 0.4383], ["Si", 0.0, 0.3333, 0.4383], ["C", 1.0, 0.5, 0.4245], ["C", 0.1667, 0.8333, 0.4245], ["C", 0.0, 0.0, 0.4245], ["C", 0.1667, 0.3333, 0.4245], ["C", 0.3333, 0.6667, 0.4245], ["C", 0.3333, 0.1667, 0.4245], ["C", 0.5, 0.5, 0.4245], ["C", 0.6667, 0.8333, 0.4245], ["C", 0.5, 1.0, 0.4245], ["C", 0.6667, 0.3333, 0.4245], ["C", 0.8333, 0.6667, 0.4245], ["C", 0.8333, 0.1667, 0.4245], ["Si", 1.0, 0.5, 0.3827], ["Si", 0.1667, 0.8333, 0.3827], ["Si", 0.0, 0.0, 0.3827], ["Si", 0.1667, 0.3333, 0.3827], ["Si", 0.3333, 0.6667, 0.3827], ["Si", 0.3333, 0.1667, 0.3827], ["Si", 0.5, 0.5, 0.3827], ["Si", 0.6667, 0.8333, 0.3827], ["Si", 0.5, 1.0, 0.3827], ["Si", 0.6667, 0.3333, 0.3827], ["Si", 0.8333, 0.6667, 0.3827], ["Si", 0.8333, 0.1667, 0.3827], ["C", 0.1667, 0.6667, 0.3688], ["C", 0.3333, 0.0, 0.3688], ["C", 0.1667, 0.1667, 0.3688], ["C", 0.3333, 0.5, 0.3688], ["C", 0.5, 0.8333, 0.3688], ["C", 0.5, 0.3333, 0.3688], ["C", 0.6667, 0.6667, 0.3688], ["C", 0.8333, 0.0, 0.3688], ["C", 0.6667, 0.1667, 0.3688], ["C", 0.8333, 0.5, 0.3688], ["C", 0.0, 0.8333, 0.3688], ["C", 0.0, 0.3333, 0.3688], ["H", 0.1667, 0.6667, 0.3451], ["H", 0.3333, 0.0, 0.3451], ["H", 0.1667, 0.1667, 0.3451], ["H", 0.3333, 0.5, 0.3451], ["H", 0.5, 0.8333, 0.3451], ["H", 0.5, 0.3333, 0.3451], ["H", 0.6667, 0.6667, 0.3451], ["H", 0.8333, 0.0, 0.3451], ["H", 0.6667, 0.1667, 0.3451], ["H", 0.8333, 0.5, 0.3451], ["H", 0.0, 0.8333, 0.3451], ["H", 0.0, 0.3333, 0.3451], ["Si", 0.0031, 0.5, 0.0013], ["Si", 0.1705, 0.8395, 0.9982], ["Si", 0.0036, 0.0117, 0.9989], ["Si", 0.1807, 0.3376, 0.0018], ["Si", 0.3275, 0.6586, 0.997], ["Si", 0.338, 0.1703, 0.0], ["Si", 0.5097, 0.5105, 0.0001], ["Si", 0.6726, 0.8314, 0.9983], ["Si", 0.5023, 0.0017, 0.998], ["Si", 0.6705, 0.3366, 0.9989], ["Si", 0.8428, 0.669, 0.0003], ["Si", 0.8316, 0.1656, 0.0006], ["C", 0.1695, 0.6706, 0.0131], ["C", 0.3376, 0.0038, 0.0135], ["C", 0.1727, 0.1687, 0.0145], ["C", 0.3423, 0.5059, 0.0148], ["C", 0.501, 0.8306, 0.0104], ["C", 0.5036, 0.3389, 0.0126], ["C", 0.6742, 0.6696, 0.014], ["C", 0.8331, 0.9994, 0.0139], ["C", 0.6671, 0.1685, 0.0135], ["C", 0.8361, 0.5, 0.0149], ["C", 0.0048, 0.8417, 0.0126], ["C", 0.0065, 0.3324, 0.0134], ["Si", 0.1675, 0.668, 0.055], ["Si", 0.3339, 0.0005, 0.0551], ["Si", 0.1676, 0.1664, 0.0558], ["Si", 0.3353, 0.5017, 0.0559], ["Si", 0.4998, 0.8325, 0.0541], ["Si", 0.5006, 0.3345, 0.0552], ["Si", 0.6677, 0.6671, 0.0556], ["Si", 0.8329, 0.9992, 0.0554], ["Si", 0.6663, 0.1668, 0.0552], ["Si", 0.8336, 0.4996, 0.0558], ["Si", 0.001, 0.8352, 0.0548], ["Si", 0.0012, 0.333, 0.0554], ["C", 0.1667, 0.5, 0.0694], ["C", 0.3333, 0.8333, 0.0694], ["C", 0.1667, 1.0, 0.0694], ["C", 0.3333, 0.3333, 0.0694], ["C", 0.5, 0.6667, 0.0694], ["C", 0.5, 0.1667, 0.0694], ["C", 0.6667, 0.5, 0.0694], ["C", 0.8333, 0.8333, 0.0694], ["C", 0.6667, 1.0, 0.0694], ["C", 0.8333, 0.3333, 0.0694], ["C", 0.0, 0.6667, 0.0694], ["C", 0.0, 0.1667, 0.0694], ["Si", 0.1667, 0.5, 0.1112], ["Si", 0.3333, 0.8333, 0.1112], ["Si", 0.1667, 1.0, 0.1112], ["Si", 0.3333, 0.3333, 0.1112], ["Si", 0.5, 0.6667, 0.1112], ["Si", 0.5, 0.1667, 0.1112], ["Si", 0.6667, 0.5, 0.1112], ["Si", 0.8333, 0.8333, 0.1112], ["Si", 0.6667, 1.0, 0.1112], ["Si", 0.8333, 0.3333, 0.1112], ["Si", 0.0, 0.6667, 0.1112], ["Si", 0.0, 0.1667, 0.1112], ["C", 0.1667, 0.6667, 0.1251], ["C", 0.3333, 0.0, 0.1251], ["C", 0.1667, 0.1667, 0.1251], ["C", 0.3333, 0.5, 0.1251], ["C", 0.5, 0.8333, 0.1251], ["C", 0.5, 0.3333, 0.1251], ["C", 0.6667, 0.6667, 0.1251], ["C", 0.8333, 0.0, 0.1251], ["C", 0.6667, 0.1667, 0.1251], ["C", 0.8333, 0.5, 0.1251], ["C", 0.0, 0.8333, 0.1251], ["C", 0.0, 0.3333, 0.1251], ["Si", 0.1667, 0.6667, 0.1668], ["Si", 0.3333, 0.0, 0.1668], ["Si", 0.1667, 0.1667, 0.1668], ["Si", 0.3333, 0.5, 0.1668], ["Si", 0.5, 0.8333, 0.1668], ["Si", 0.5, 0.3333, 0.1668], ["Si", 0.6667, 0.6667, 0.1668], ["Si", 0.8333, 0.0, 0.1668], ["Si", 0.6667, 0.1667, 0.1668], ["Si", 0.8333, 0.5, 0.1668], ["Si", 0.0, 0.8333, 0.1668], ["Si", 0.0, 0.3333, 0.1668], ["C", 1.0, 0.5, 0.1806], ["C", 0.1667, 0.8333, 0.1806], ["C", 0.0, 0.0, 0.1806], ["C", 0.1667, 0.3333, 0.1806], ["C", 0.3333, 0.6667, 0.1806], ["C", 0.3333, 0.1667, 0.1806], ["C", 0.5, 0.5, 0.1806], ["C", 0.6667, 0.8333, 0.1806], ["C", 0.5, 1.0, 0.1806], ["C", 0.6667, 0.3333, 0.1806], ["C", 0.8333, 0.6667, 0.1806], ["C", 0.8333, 0.1667, 0.1806], ["Si", 1.0, 0.5, 0.2224], ["Si", 0.1667, 0.8333, 0.2224], ["Si", 0.0, 0.0, 0.2224], ["Si", 0.1667, 0.3333, 0.2224], ["Si", 0.3333, 0.6667, 0.2224], ["Si", 0.3333, 0.1667, 0.2224], ["Si", 0.5, 0.5, 0.2224], ["Si", 0.6667, 0.8333, 0.2224], ["Si", 0.5, 1.0, 0.2224], ["Si", 0.6667, 0.3333, 0.2224], ["Si", 0.8333, 0.6667, 0.2224], ["Si", 0.8333, 0.1667, 0.2224], ["C", 0.1667, 0.6667, 0.2363], ["C", 0.3333, 0.0, 0.2363], ["C", 0.1667, 0.1667, 0.2363], ["C", 0.3333, 0.5, 0.2363], ["C", 0.5, 0.8333, 0.2363], ["C", 0.5, 0.3333, 0.2363], ["C", 0.6667, 0.6667, 0.2363], ["C", 0.8333, 0.0, 0.2363], ["C", 0.6667, 0.1667, 0.2363], ["C", 0.8333, 0.5, 0.2363], ["C", 0.0, 0.8333, 0.2363], ["C", 0.0, 0.3333, 0.2363], ["H", 0.1667, 0.6667, 0.2599], ["H", 0.3333, 0.0, 0.2599], ["H", 0.1667, 0.1667, 0.2599], ["H", 0.3333, 0.5, 0.2599], ["H", 0.5, 0.8333, 0.2599], ["H", 0.5, 0.3333, 0.2599], ["H", 0.6667, 0.6667, 0.2599], ["H", 0.8333, 0.0, 0.2599], ["H", 0.6667, 0.1667, 0.2599], ["H", 0.8333, 0.5, 0.2599], ["H", 0.0, 0.8333, 0.2599], ["H", 0.0, 0.3333, 0.2599], ["O", 0.6287, 0.229, 0.8767], ["O", 0.6276, 0.0783, 0.7519], ["O", 0.2558, 0.6291, 0.8176], ["Si", 0.2027, 0.393, 0.7604], ["Ga", 0.3809, 0.3497, 0.9419], ["Si", 0.2481, 0.5874, 0.8515], ["O", 0.1964, 0.3311, 0.793], ["O", 0.3478, 0.113, 0.7927], ["Ga", 0.5281, 0.3399, 0.665], ["O", 0.9706, 0.5348, 0.6437], ["O", 0.3405, 0.2513, 0.8456], ["O", 0.4351, 0.0378, 0.8482], ["Ga", 0.477, 0.8273, 0.6924], ["Ga", 0.3372, 0.7334, 0.7847], ["O", 0.3726, 0.7186, 0.8709], ["O", 0.296, 0.612, 0.9621], ["O", 0.5409, 0.2841, 0.7445], ["Si", 0.7761, 0.7968, 0.7288], ["O", 0.7284, 0.5457, 0.8627], ["O", 0.3453, 0.1782, 0.9624], ["O", 0.3035, 0.4395, 0.9171], ["O", 0.0354, 0.3066, 0.9323], ["O", 0.5171, 0.1623, 0.6877], ["O", 0.6842, 0.8083, 0.962], ["Ga", 0.6703, 0.1605, 0.6645], ["O", 0.6385, 0.6398, 0.7361], ["O", 0.7196, 0.6212, 0.9175], ["Ga", 0.3374, 0.0019, 0.6619], ["Ga", 0.6575, 0.4084, 0.8932], ["Ga", 0.3381, 0.386, 0.8197], ["O", 0.6634, 0.3158, 0.6402], ["O", 0.9892, 0.0117, 0.6405], ["O", 0.1262, 0.4972, 0.6919], ["Si", 0.6291, 0.6791, 0.9375], ["O", 0.2212, 0.3516, 0.9664], ["O", 0.817, 0.1464, 0.9649], ["Ga", 0.6287, 0.6545, 0.6692], ["Si", 0.8834, 0.6067, 0.6641], ["Ga", 0.8463, 0.4992, 0.9487], ["O", 0.5353, 0.8408, 0.7866], ["O", 0.6746, 0.3495, 0.9629], ["O", 0.8473, 0.6919, 0.6384], ["Ga", 0.6439, 0.1813, 0.8361], ["Si", 0.968, 0.0519, 0.8869], ["Ga", 0.2815, 0.0642, 0.8354], ["O", 0.294, 0.574, 0.7582], ["O", 0.6705, 0.3312, 0.8117], ["O", 0.4871, 0.8054, 0.7325], ["O", 0.0694, 0.9358, 0.7813], ["O", 0.1031, 0.9134, 0.8352], ["O", 0.7222, 0.5259, 0.6796], ["O", 0.3343, 0.3837, 0.7421], ["O", 0.1461, 0.5662, 0.9179], ["Si", 0.1052, 0.1404, 0.6641], ["Si", 0.9404, 0.1431, 0.9444], ["O", 0.5239, 0.4564, 0.8022], ["O", 0.6493, 0.9938, 0.6853], ["Ga", 0.0845, 0.8915, 0.7084], ["O", 0.9092, 0.1092, 0.8597], ["O", 0.8529, 0.4551, 0.9081], ["O", 0.6743, 0.8222, 0.641], ["O", 0.3596, 0.1692, 0.6395], ["Si", 0.4866, 0.0626, 0.8841], ["Si", 0.5373, 0.8106, 0.8832], ["O", 0.1742, 0.288, 0.6435], ["Ga", 0.8032, 0.9834, 0.6684], ["Si", 0.9713, 0.8639, 0.8112], ["Si", 0.6106, 0.9202, 0.756], ["Ga", 0.1722, 0.6566, 0.6709], ["O", 0.5578, 0.9666, 0.8927], ["O", 0.1794, 0.8589, 0.9625], ["O", 0.6531, 0.8471, 0.8563], ["O", 0.2963, 0.4593, 0.8533], ["O", 0.0081, 0.0584, 0.964], ["Si", 0.0309, 0.5622, 0.8951], ["Si", 0.1875, 0.4652, 0.9392], ["O", 0.9963, 0.4906, 0.9658], ["O", 0.9858, 0.1463, 0.6863], ["O", 0.5572, 0.7279, 0.9113], ["O", 0.1708, 0.0456, 0.6811], ["O", 0.0211, 0.7105, 0.6854], ["Ga", 0.993, 0.3262, 0.7062], ["O", 0.8636, 0.9309, 0.8155], ["O", 0.3928, 0.3318, 0.6896], ["O", 0.5296, 0.5001, 0.6407], ["O", 0.4702, 0.6471, 0.6891], ["O", 0.4936, 0.0066, 0.9624], ["O", 0.7603, 0.9225, 0.7462], ["O", 0.867, 0.6886, 0.8082], ["O", 0.873, 0.0422, 0.9158], ["Ga", 0.7104, 0.5304, 0.8223], ["O", 0.5241, 0.5291, 0.9608], ["O", 0.5008, 0.013, 0.6396], ["O", 0.4682, 0.3441, 0.905], ["O", 0.0508, 0.3138, 0.7435], ["O", 0.8513, 0.6607, 0.9649], ["Ga", 0.45, 0.5986, 0.7308], ["O", 0.3628, 0.0442, 0.9058], ["Si", 0.2289, 0.9738, 0.7707], ["Ga", 0.3665, 0.2437, 0.7244], ["Ga", 0.3388, 0.0036, 0.9449], ["O", 0.1391, 0.1522, 0.8917], ["O", 0.8114, 0.1431, 0.6411], ["Ga", 0.2976, 0.3247, 0.8829], ["O", 0.7199, 0.0796, 0.8221], ["O", 0.9338, 0.815, 0.7326], ["O", 0.1844, 0.8544, 0.6391], ["O", 0.7753, 0.8202, 0.6914], ["O", 0.7987, 0.279, 0.699], ["O", 0.2597, 0.8428, 0.7712], ["O", 0.082, 0.5227, 0.8637], ["Ga", 0.6358, 0.1994, 0.7238], ["Ga", 0.8631, 0.7117, 0.8878], ["O", 0.3014, 0.6598, 0.6418], ["Si", 0.7844, 0.9874, 0.8384], ["Ga", 0.5219, 0.2918, 0.7847], ["O", 0.0306, 0.7111, 0.8914], ["O", 0.2451, 0.0378, 0.7359], ["O", 0.9122, 0.8877, 0.8774], ["O", 0.3137, 0.8444, 0.6871]]}, "structure_after_r2scan": {"lattice_angstrom": [[9.228, 5.328, 0.0], [-9.228, 5.328, 0.0], [0.0, 0.0, 45.292]], "sites_fractional": [["Si", 0.9931, 0.506, 0.6072], ["Si", 0.1687, 0.8376, 0.6042], ["Si", 0.9967, 0.9991, 0.604], ["Si", 0.1681, 0.326, 0.6082], ["Si", 0.3242, 0.6637, 0.6072], ["Si", 0.3366, 0.1649, 0.604], ["Si", 0.5027, 0.4996, 0.6049], ["Si", 0.6637, 0.8295, 0.6049], ["Si", 0.4987, 0.999, 0.6038], ["Si", 0.664, 0.329, 0.6041], ["Si", 0.8334, 0.6709, 0.6028], ["Si", 0.8286, 0.1622, 0.6053], ["C", 0.1609, 0.6654, 0.5915], ["C", 0.3344, 0.0001, 0.5896], ["C", 0.1666, 0.1639, 0.5914], ["C", 0.3314, 0.4974, 0.5938], ["C", 0.496, 0.8293, 0.5922], ["C", 0.4999, 0.333, 0.5907], ["C", 0.6652, 0.6664, 0.5904], ["C", 0.8304, 0.9982, 0.5909], ["C", 0.6667, 0.1654, 0.5903], ["C", 0.8289, 0.4992, 0.5912], ["C", 0.0005, 0.8357, 0.5904], ["C", 0.0002, 0.3352, 0.5955], ["Si", 0.1653, 0.666, 0.5498], ["Si", 0.3334, 0.9999, 0.5488], ["Si", 0.1668, 0.1662, 0.5496], ["Si", 0.3325, 0.4992, 0.5506], ["Si", 0.4989, 0.8321, 0.55], ["Si", 0.5, 0.3333, 0.5492], ["Si", 0.666, 0.6666, 0.5491], ["Si", 0.8323, 0.9994, 0.5493], ["Si", 0.6667, 0.1663, 0.5491], ["Si", 0.8328, 0.4997, 0.5494], ["Si", 0.0005, 0.8342, 0.549], ["Si", 0.0007, 0.3344, 0.5508], ["C", 0.1667, 0.5, 0.5357], ["C", 0.3333, 0.8333, 0.5357], ["C", 0.1667, 1.0, 0.5357], ["C", 0.3333, 0.3333, 0.5357], ["C", 0.5, 0.6667, 0.5357], ["C", 0.5, 0.1667, 0.5357], ["C", 0.6667, 0.5, 0.5357], ["C", 0.8333, 0.8333, 0.5357], ["C", 0.6667, 1.0, 0.5357], ["C", 0.8333, 0.3333, 0.5357], ["C", 0.0, 0.6667, 0.5357], ["C", 0.0, 0.1667, 0.5357], ["Si", 0.1667, 0.5, 0.4939], ["Si", 0.3333, 0.8333, 0.4939], ["Si", 0.1667, 1.0, 0.4939], ["Si", 0.3333, 0.3333, 0.4939], ["Si", 0.5, 0.6667, 0.4939], ["Si", 0.5, 0.1667, 0.4939], ["Si", 0.6667, 0.5, 0.4939], ["Si", 0.8333, 0.8333, 0.4939], ["Si", 0.6667, 1.0, 0.4939], ["Si", 0.8333, 0.3333, 0.4939], ["Si", 0.0, 0.6667, 0.4939], ["Si", 0.0, 0.1667, 0.4939], ["C", 0.1667, 0.6667, 0.4799], ["C", 0.3333, 0.0, 0.4799], ["C", 0.1667, 0.1667, 0.4799], ["C", 0.3333, 0.5, 0.4799], ["C", 0.5, 0.8333, 0.4799], ["C", 0.5, 0.3333, 0.4799], ["C", 0.6667, 0.6667, 0.4799], ["C", 0.8333, 0.0, 0.4799], ["C", 0.6667, 0.1667, 0.4799], ["C", 0.8333, 0.5, 0.4799], ["C", 0.0, 0.8333, 0.4799], ["C", 0.0, 0.3333, 0.4799], ["Si", 0.1667, 0.6667, 0.4383], ["Si", 0.3333, 0.0, 0.4383], ["Si", 0.1667, 0.1667, 0.4383], ["Si", 0.3333, 0.5, 0.4383], ["Si", 0.5, 0.8333, 0.4383], ["Si", 0.5, 0.3333, 0.4383], ["Si", 0.6667, 0.6667, 0.4383], ["Si", 0.8333, 0.0, 0.4383], ["Si", 0.6667, 0.1667, 0.4383], ["Si", 0.8333, 0.5, 0.4383], ["Si", 0.0, 0.8333, 0.4383], ["Si", 0.0, 0.3333, 0.4383], ["C", 1.0, 0.5, 0.4245], ["C", 0.1667, 0.8333, 0.4245], ["C", 0.0, 0.0, 0.4245], ["C", 0.1667, 0.3333, 0.4245], ["C", 0.3333, 0.6667, 0.4245], ["C", 0.3333, 0.1667, 0.4245], ["C", 0.5, 0.5, 0.4245], ["C", 0.6667, 0.8333, 0.4245], ["C", 0.5, 1.0, 0.4245], ["C", 0.6667, 0.3333, 0.4245], ["C", 0.8333, 0.6667, 0.4245], ["C", 0.8333, 0.1667, 0.4245], ["Si", 1.0, 0.5, 0.3827], ["Si", 0.1667, 0.8333, 0.3827], ["Si", 0.0, 0.0, 0.3827], ["Si", 0.1667, 0.3333, 0.3827], ["Si", 0.3333, 0.6667, 0.3827], ["Si", 0.3333, 0.1667, 0.3827], ["Si", 0.5, 0.5, 0.3827], ["Si", 0.6667, 0.8333, 0.3827], ["Si", 0.5, 1.0, 0.3827], ["Si", 0.6667, 0.3333, 0.3827], ["Si", 0.8333, 0.6667, 0.3827], ["Si", 0.8333, 0.1667, 0.3827], ["C", 0.1667, 0.6667, 0.3688], ["C", 0.3333, 0.0, 0.3688], ["C", 0.1667, 0.1667, 0.3688], ["C", 0.3333, 0.5, 0.3688], ["C", 0.5, 0.8333, 0.3688], ["C", 0.5, 0.3333, 0.3688], ["C", 0.6667, 0.6667, 0.3688], ["C", 0.8333, 0.0, 0.3688], ["C", 0.6667, 0.1667, 0.3688], ["C", 0.8333, 0.5, 0.3688], ["C", 0.0, 0.8333, 0.3688], ["C", 0.0, 0.3333, 0.3688], ["H", 0.1667, 0.6667, 0.3451], ["H", 0.3333, 0.0, 0.3451], ["H", 0.1667, 0.1667, 0.3451], ["H", 0.3333, 0.5, 0.3451], ["H", 0.5, 0.8333, 0.3451], ["H", 0.5, 0.3333, 0.3451], ["H", 0.6667, 0.6667, 0.3451], ["H", 0.8333, 0.0, 0.3451], ["H", 0.6667, 0.1667, 0.3451], ["H", 0.8333, 0.5, 0.3451], ["H", 0.0, 0.8333, 0.3451], ["H", 0.0, 0.3333, 0.3451], ["Si", 0.0002, 0.4977, 0.0016], ["Si", 0.1672, 0.8369, 0.9988], ["Si", 0.0004, 0.0092, 0.9994], ["Si", 0.176, 0.3352, 0.0022], ["Si", 0.3237, 0.6563, 0.9973], ["Si", 0.3347, 0.1681, 0.0006], ["Si", 0.5057, 0.5075, 0.0007], ["Si", 0.6691, 0.8291, 0.9987], ["Si", 0.4997, 1.0, 0.9983], ["Si", 0.6673, 0.3343, 0.9994], ["Si", 0.8399, 0.667, 0.0003], ["Si", 0.8288, 0.1635, 0.0012], ["C", 0.1665, 0.6684, 0.0133], ["C", 0.335, 0.0017, 0.0137], ["C", 0.1697, 0.1668, 0.0147], ["C", 0.3389, 0.5038, 0.0149], ["C", 0.4982, 0.8287, 0.0103], ["C", 0.5007, 0.3368, 0.0129], ["C", 0.6715, 0.6674, 0.014], ["C", 0.8302, 0.9971, 0.0141], ["C", 0.6646, 0.1667, 0.0137], ["C", 0.8338, 0.4984, 0.015], ["C", 0.0018, 0.8396, 0.0127], ["C", 0.0031, 0.3305, 0.0139], ["Si", 0.1672, 0.6676, 0.055], ["Si", 0.3334, 0.0002, 0.0552], ["Si", 0.167, 0.166, 0.0559], ["Si", 0.3348, 0.5014, 0.056], ["Si", 0.4993, 0.832, 0.0541], ["Si", 0.5001, 0.3341, 0.0553], ["Si", 0.6673, 0.6667, 0.0556], ["Si", 0.8323, 0.9985, 0.0555], ["Si", 0.666, 0.1666, 0.0553], ["Si", 0.8332, 0.4995, 0.0558], ["Si", 0.0004, 0.8348, 0.0549], ["Si", 0.0005, 0.3326, 0.0556], ["C", 0.1667, 0.5, 0.0694], ["C", 0.3333, 0.8333, 0.0694], ["C", 0.1667, 1.0, 0.0694], ["C", 0.3333, 0.3333, 0.0694], ["C", 0.5, 0.6667, 0.0694], ["C", 0.5, 0.1667, 0.0694], ["C", 0.6667, 0.5, 0.0694], ["C", 0.8333, 0.8333, 0.0694], ["C", 0.6667, 1.0, 0.0694], ["C", 0.8333, 0.3333, 0.0694], ["C", 0.0, 0.6667, 0.0694], ["C", 0.0, 0.1667, 0.0694], ["Si", 0.1667, 0.5, 0.1112], ["Si", 0.3333, 0.8333, 0.1112], ["Si", 0.1667, 1.0, 0.1112], ["Si", 0.3333, 0.3333, 0.1112], ["Si", 0.5, 0.6667, 0.1112], ["Si", 0.5, 0.1667, 0.1112], ["Si", 0.6667, 0.5, 0.1112], ["Si", 0.8333, 0.8333, 0.1112], ["Si", 0.6667, 1.0, 0.1112], ["Si", 0.8333, 0.3333, 0.1112], ["Si", 0.0, 0.6667, 0.1112], ["Si", 0.0, 0.1667, 0.1112], ["C", 0.1667, 0.6667, 0.1251], ["C", 0.3333, 0.0, 0.1251], ["C", 0.1667, 0.1667, 0.1251], ["C", 0.3333, 0.5, 0.1251], ["C", 0.5, 0.8333, 0.1251], ["C", 0.5, 0.3333, 0.1251], ["C", 0.6667, 0.6667, 0.1251], ["C", 0.8333, 0.0, 0.1251], ["C", 0.6667, 0.1667, 0.1251], ["C", 0.8333, 0.5, 0.1251], ["C", 0.0, 0.8333, 0.1251], ["C", 0.0, 0.3333, 0.1251], ["Si", 0.1667, 0.6667, 0.1668], ["Si", 0.3333, 0.0, 0.1668], ["Si", 0.1667, 0.1667, 0.1668], ["Si", 0.3333, 0.5, 0.1668], ["Si", 0.5, 0.8333, 0.1668], ["Si", 0.5, 0.3333, 0.1668], ["Si", 0.6667, 0.6667, 0.1668], ["Si", 0.8333, 0.0, 0.1668], ["Si", 0.6667, 0.1667, 0.1668], ["Si", 0.8333, 0.5, 0.1668], ["Si", 0.0, 0.8333, 0.1668], ["Si", 0.0, 0.3333, 0.1668], ["C", 1.0, 0.5, 0.1806], ["C", 0.1667, 0.8333, 0.1806], ["C", 0.0, 0.0, 0.1806], ["C", 0.1667, 0.3333, 0.1806], ["C", 0.3333, 0.6667, 0.1806], ["C", 0.3333, 0.1667, 0.1806], ["C", 0.5, 0.5, 0.1806], ["C", 0.6667, 0.8333, 0.1806], ["C", 0.5, 1.0, 0.1806], ["C", 0.6667, 0.3333, 0.1806], ["C", 0.8333, 0.6667, 0.1806], ["C", 0.8333, 0.1667, 0.1806], ["Si", 1.0, 0.5, 0.2224], ["Si", 0.1667, 0.8333, 0.2224], ["Si", 0.0, 0.0, 0.2224], ["Si", 0.1667, 0.3333, 0.2224], ["Si", 0.3333, 0.6667, 0.2224], ["Si", 0.3333, 0.1667, 0.2224], ["Si", 0.5, 0.5, 0.2224], ["Si", 0.6667, 0.8333, 0.2224], ["Si", 0.5, 1.0, 0.2224], ["Si", 0.6667, 0.3333, 0.2224], ["Si", 0.8333, 0.6667, 0.2224], ["Si", 0.8333, 0.1667, 0.2224], ["C", 0.1667, 0.6667, 0.2363], ["C", 0.3333, 0.0, 0.2363], ["C", 0.1667, 0.1667, 0.2363], ["C", 0.3333, 0.5, 0.2363], ["C", 0.5, 0.8333, 0.2363], ["C", 0.5, 0.3333, 0.2363], ["C", 0.6667, 0.6667, 0.2363], ["C", 0.8333, 0.0, 0.2363], ["C", 0.6667, 0.1667, 0.2363], ["C", 0.8333, 0.5, 0.2363], ["C", 0.0, 0.8333, 0.2363], ["C", 0.0, 0.3333, 0.2363], ["H", 0.1667, 0.6667, 0.2599], ["H", 0.3333, 0.0, 0.2599], ["H", 0.1667, 0.1667, 0.2599], ["H", 0.3333, 0.5, 0.2599], ["H", 0.5, 0.8333, 0.2599], ["H", 0.5, 0.3333, 0.2599], ["H", 0.6667, 0.6667, 0.2599], ["H", 0.8333, 0.0, 0.2599], ["H", 0.6667, 0.1667, 0.2599], ["H", 0.8333, 0.5, 0.2599], ["H", 0.0, 0.8333, 0.2599], ["H", 0.0, 0.3333, 0.2599], ["O", 0.6156, 0.2217, 0.8775], ["O", 0.6178, 0.0719, 0.7522], ["O", 0.2471, 0.6231, 0.8179], ["Si", 0.195, 0.3863, 0.7603], ["Ga", 0.371, 0.3449, 0.9426], ["Si", 0.2355, 0.5797, 0.8519], ["O", 0.1858, 0.3231, 0.7929], ["O", 0.334, 0.1061, 0.7934], ["Ga", 0.5209, 0.3357, 0.6643], ["O", 0.9709, 0.536, 0.6442], ["O", 0.3271, 0.2438, 0.8465], ["O", 0.4209, 0.0313, 0.8489], ["Ga", 0.4737, 0.8223, 0.692], ["Ga", 0.3273, 0.7259, 0.7848], ["O", 0.3576, 0.7083, 0.872], ["O", 0.288, 0.6073, 0.9624], ["O", 0.529, 0.2735, 0.7453], ["Si", 0.7692, 0.7936, 0.7291], ["O", 0.7154, 0.5362, 0.8635], ["O", 0.3401, 0.1753, 0.963], ["O", 0.2939, 0.4337, 0.9174], ["O", 0.0272, 0.2995, 0.9322], ["O", 0.5098, 0.1554, 0.6881], ["O", 0.6784, 0.8036, 0.9624], ["Ga", 0.6672, 0.1588, 0.6648], ["O", 0.632, 0.6366, 0.7368], ["O", 0.7074, 0.6129, 0.9179], ["Ga", 0.3379, 0.9981, 0.6618], ["Ga", 0.646, 0.4017, 0.8945], ["Ga", 0.3232, 0.3772, 0.8204], ["O", 0.661, 0.3144, 0.6408], ["O", 0.9864, 0.0107, 0.6409], ["O", 0.1195, 0.4986, 0.693], ["Si", 0.6196, 0.6739, 0.9381], ["O", 0.2132, 0.3478, 0.9667], ["O", 0.8123, 0.1431, 0.9656], ["Ga", 0.6278, 0.6519, 0.6692], ["Si", 0.8809, 0.6064, 0.6645], ["Ga", 0.8418, 0.4945, 0.9493], ["O", 0.5252, 0.8333, 0.7864], ["O", 0.6702, 0.3468, 0.9634], ["O", 0.8447, 0.6908, 0.6388], ["Ga", 0.6292, 0.1731, 0.837], ["Si", 0.9527, 0.0424, 0.8873], ["Ga", 0.2674, 0.057, 0.8361], ["O", 0.2888, 0.5673, 0.7586], ["O", 0.6558, 0.323, 0.8126], ["O", 0.4781, 0.7993, 0.7322], ["O", 0.057, 0.9274, 0.7824], ["O", 0.0881, 0.9082, 0.8364], ["O", 0.7203, 0.526, 0.6801], ["O", 0.3259, 0.3753, 0.7422], ["O", 0.1354, 0.5593, 0.918], ["Si", 0.0996, 0.1401, 0.6644], ["Si", 0.9325, 0.1369, 0.9448], ["O", 0.5099, 0.4477, 0.8033], ["O", 0.6456, 0.9907, 0.6857], ["Ga", 0.0758, 0.8907, 0.7085], ["O", 0.8903, 0.099, 0.8607], ["O", 0.8435, 0.4492, 0.9086], ["O", 0.6718, 0.8199, 0.6413], ["O", 0.3575, 0.1669, 0.6402], ["Si", 0.4731, 0.055, 0.8847], ["Si", 0.5231, 0.8016, 0.8838], ["O", 0.1724, 0.2877, 0.644], ["Ga", 0.7981, 0.9806, 0.6681], ["Si", 0.9572, 0.8569, 0.8122], ["Si", 0.6005, 0.9134, 0.756], ["Ga", 0.168, 0.6551, 0.6705], ["O", 0.5438, 0.9581, 0.8931], ["O", 0.1748, 0.855, 0.963], ["O", 0.6366, 0.8361, 0.8566], ["O", 0.2808, 0.4501, 0.8539], ["O", 0.0029, 0.0551, 0.9644], ["Si", 0.0202, 0.5562, 0.8954], ["Si", 0.1776, 0.4597, 0.9397], ["O", 0.9914, 0.4843, 0.9661], ["O", 0.9798, 0.1472, 0.6863], ["O", 0.5462, 0.7222, 0.9121], ["O", 0.1649, 0.0492, 0.6826], ["O", 0.0169, 0.7119, 0.686], ["Ga", 0.9867, 0.3236, 0.7059], ["O", 0.8492, 0.9234, 0.8162], ["O", 0.3941, 0.3329, 0.6905], ["O", 0.5271, 0.4979, 0.6409], ["O", 0.4686, 0.6431, 0.6891], ["O", 0.4895, 0.0055, 0.9627], ["O", 0.7515, 0.9176, 0.7466], ["O", 0.8538, 0.6815, 0.8099], ["O", 0.8615, 0.0333, 0.9167], ["Ga", 0.6964, 0.5217, 0.8232], ["O", 0.516, 0.5247, 0.9612], ["O", 0.4997, 0.0115, 0.6399], ["O", 0.4562, 0.3362, 0.9057], ["O", 0.0436, 0.3099, 0.7432], ["O", 0.8487, 0.657, 0.9649], ["Ga", 0.4434, 0.5921, 0.7307], ["O", 0.3501, 0.0364, 0.9066], ["Si", 0.2163, 0.9663, 0.7715], ["Ga", 0.3586, 0.2357, 0.7242], ["Ga", 0.3332, 0.0013, 0.9459], ["O", 0.1246, 0.143, 0.8916], ["O", 0.8073, 0.1404, 0.6415], ["Ga", 0.2842, 0.3167, 0.8839], ["O", 0.7012, 0.0687, 0.823], ["O", 0.9271, 0.8122, 0.7333], ["O", 0.1819, 0.8536, 0.6396], ["O", 0.7714, 0.8188, 0.6918], ["O", 0.791, 0.2751, 0.6996], ["O", 0.2489, 0.8365, 0.7726], ["O", 0.0696, 0.5173, 0.8638], ["Ga", 0.6267, 0.1927, 0.7241], ["Ga", 0.8509, 0.7032, 0.8884], ["O", 0.3007, 0.6598, 0.6423], ["Si", 0.7676, 0.9776, 0.839], ["Ga", 0.5081, 0.2842, 0.7854], ["O", 0.0198, 0.7055, 0.8923], ["O", 0.2332, 0.0307, 0.7367], ["O", 0.895, 0.8776, 0.8779], ["O", 0.311, 0.8408, 0.6871]]}, "definitions": "The barrier for holes is the channel's valence edge less the insulator's, and that for electrons is the insulator's conduction edge less the channel's. By our own rule, the glass's valence edge passes over one filled level for every 20 anions, which in oxides usually puts it 0.2 to 0.7 eV under the highest, and with nitrogen can put it further. Its conduction edge passes over up to as many empty levels that are spread over fewer than ten atoms.", "run_times": ["r²SCAN and HSE06 on the channel's crystal (8 atoms): 8 s on 16 vCPUs (Intel Xeon).", "melt, quench and vibrations of the glass with PET-MAD, 6 runs (116 atoms): 2,761 to 3,453 s each on 4 vCPUs (AMD EPYC).", "r²SCAN relaxation of the glass in the DFT code, 6 runs (116 atoms): 217 to 787 s each on 16 vCPUs (AMD EPYC, Intel Xeon).", "levels of the glass in the DFT code, once with HSE06 and twice with dielectric-dependent PBE0, 6 runs (116 atoms): 516 to 884 s each on 16 vCPUs (AMD EPYC, Intel Xeon).", "melt and quench of the insulator on the channel with PET-MAD, 10 runs (288 atoms): 755 to 1,846 s each on 16 vCPUs (AMD EPYC, Intel Xeon).", "r²SCAN relaxation of the stack in the DFT code, 10 runs (384 atoms): 167 to 517 s each on 16 vCPUs (AMD EPYC, Intel Xeon)."]}